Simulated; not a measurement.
{"formula": "NaOsF6", "space_group": "Fm-3m", "property": "effective masses", "method": {"name": "r²SCAN without spin–orbit coupling or phonons, as the bare bands' conductivity masses, averaged over each edge's carriers at 300 K", "program": "The DFT code and BoltzTraP2 26.3.1"}, "notes": ["The distance to the next band is the least at one k-point, among the states within 0.1 eV of the edge.", "The masses are averaged over magnetic domains.", "Spin–orbit coupling on its heavy atoms can change the masses markedly.", "The moments are held in their order, which a real crystal may have lost at 300 K. Another order, even of nearly the same energy, can halve or double a heavy mass.", "The remaining notes are on the crystal's structure and ground state.", "With spin–orbit coupling a gap in r²SCAN is usually too narrow, so it needn't be nearer the real one than the gap without.", "The magnetic orders were compared without spin–orbit coupling, which is strong on Os, and can change which is lowest.", "r²SCAN can choose the wrong magnetic order, or give one to a crystal that really has none."], "caution": "Some of these results are doubtful; see the notes after them.", "values": {"electron_mass_mₑ": 14, "electron_density_of_states_mass_mₑ": 12, "effective_density_of_conduction_states_at_300_K_per_cm3": 1e+21, "distance_to_the_next_conduction_band_of_its_spin_eV": 0.0, "hole_mass_mₑ": 8.7, "hole_density_of_states_mass_mₑ": 8.8, "effective_density_of_valence_states_at_300_K_per_cm3": 6.5e+20, "distance_to_the_next_valence_band_of_its_spin_eV": 0.01}, "structure": {"cell": {"a": 8.307}, "sites": [["Na", "4a", 0, 0, 0], ["Os", "4b", 0.5, 0.5, 0.5], ["F", "24e", 0.273, 0, 0]], "relaxed_in": "r²SCAN", "starting_structure": "a calculated one, made by putting other elements into a structure from the Materials Project or the Crystallography Open Database and relaxing it with the learned potential PET-OMat"}, "ground_state": {"method": "r²SCAN", "program": "dft", "energy_above_hull_meV_per_atom": 7, "magnetic_order": "antiferromagnetic"}, "notes_on_the_results": {"notes": ["The gap of these bands, 2.11 eV, is well under HSE06's, 3.65, so their edges may be other states than the real ones, or have other shapes.", "The magnetic cell is twice as large as the crystal's primitive cell. That folds the bands, so the next band can be the same one, brought from another wavevector.", "The remaining notes are on the crystal's structure and ground state.", "The crystal lies 7 meV per atom above another structure of this formula, one built by analogy with a form of LiOsF₆, in space group R-3.", "Without a U, the gap in r²SCAN of a compound with moments on an open d shell can be several times too narrow."], "on_the_method": {"known_error": "We have no test on magnets or on bands as narrow as its electrons' and holes', whose masses depend strongly on the functional, and whose real carriers often hop as small polarons."}}, "run_times": {"this_property": ["r²SCAN single point with band energies, 5 runs (16 atoms, 216 k-points, spin-polarised): from 11 s (bands at 2 k-points) to 42 s (bands at 175 k-points) on 16 vCPUs (Intel Xeon), summing to 2.2 min.", "BoltzTraP2, band interpolation and Boltzmann transport (16 atoms, 12 bands, 165 irreducible k-points): 5 s on 4 vCPUs (AMD EPYC).", "Together these used 36 vCPU-minutes."]}}